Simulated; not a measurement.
{"formula": "K2Pt(SH)6", "space_group": "P-3", "property": "band gap", "method": {"name": "HSE06, without phonons or spin–orbit coupling, but for the values that name the coupling", "program": "dft", "known_error": "In our tests on nine compounds of Pd, Pt or Ir without moments, none an oxide, fluoride or chloride, HSE06 missed the measured gap by 0.3 eV on average, either way."}, "notes": ["HSE06's band edges were sought on its k-mesh, at points where the ground state's bands lie at or near their edges, and where its own levels pointed to a narrower gap. So a place that symmetry doesn't fix is usually taken from those bands, and is only rough.", "The change that spin–orbit coupling makes to the gap is from HSE06 made self-consistent with it.", "Coordinates of k are in the reciprocal axes of the conventional cell."], "caution": "The crystal's structure or ground state is in some doubt; see the notes after the results.", "values": {"band_gap_eV": 3.06, "gap_type": "indirect", "valence_top_at": "near k = (0, 0.25, 0.25)", "conduction_bottom_at": "L", "least_direct_gap_eV": 3.14, "least_direct_gap_at": "L", "band_gap_with_spin_orbit_eV": 3.08, "least_direct_gap_with_spin_orbit_eV": 3.15}, "structure": {"cell": {"a": 7.312, "c": 5.954}, "sites": [["K", "2d", "1/3", "2/3", 0.1799], ["Pt", "1a", 0, 0, 0], ["H", "6g", 0.0815, 0.2846, 0.6132], ["S", "6g", 0.0986, 0.7874, 0.7858]], "relaxed_in": "r²SCAN+rVV10", "starting_structure": "a calculated one, made by putting other elements into a structure from the Materials Project or the Crystallography Open Database and relaxing it with the learned potential PET-OMat"}, "ground_state": {"method": "r²SCAN+rVV10", "program": "dft", "energy_above_hull_meV_per_atom": 9, "band_gap_eV": 2.21, "band_gap_with_spin_orbit_eV": 2.21, "magnetic_order": "none"}, "notes_on_the_results": {"notes": ["The remaining notes are on the crystal's structure and ground state.", "The crystal's relaxation moved far from the starting structure."]}, "run_times": {"this_property": ["HSE06 single point with band energies, 2 runs (15 atoms): 7 s (18 k-points, bands at 3 k-points) and 18 s (4×4×4 k-mesh, bands at 2 k-points) on 16 vCPUs (AMD EPYC).", "HSE06+SOC single point with band energies (15 atoms, 18 k-points, bands at 3 k-points): 52 s on 16 vCPUs (AMD EPYC).", "Together these used 21 vCPU-minutes."]}}